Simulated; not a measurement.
{"material": "amorphous SiO₂/largely crystalline HfO₂ with an oxide layer of 75% Ac and 25% Mg", "family": "dipole layers between amorphous silica and largely crystalline hafnia", "design": {"dopant": "Mg", "codopant": "Ac", "share": 75}, "added_cations_1e14_per_cm2": {"Ac": 5.44, "Mg": 1.81}, "method": "Learned potentials made this structure. NEP89 quenched the two films, and PET-MAD relaxed them, and then, with every mass set to 25 u, melted the middle of the stack at 5000 K, held it at 3200 K for 4.5 ps, cooled it to 1400 K in 9 ps and then to 100 K, and relaxed it. r²SCAN at 500 eV (PAW, Γ point, dipole correction) then relaxed it for up to 12 steps, towards 0.12 eV/Å. Atoms tagged 0 stayed where the potentials put them, and those tagged 2 moved as one body. The undoped stacks' and crystalline oxides' values were calculated beforehand in the DFT code, with the same PAW files. A threshold shift is the vacuum step of a blank, which is the same stack with a layer of HfO₂, less this stack's.", "check_against_measurements": "This method missed its check: for six elements, differences between mean shifts were 0.32 V off, where 0.25 was allowed and predicting no change gives 0.44. That supports a large change's direction, and not its size. The other quantities are unchecked. No measured shift was compared for Ac.", "limits": "There is no silicon channel, gate metal or fixed charge, and the layer was put at the interface by hand. The potentials have no explicit long-range electrostatics. PET-MAD's energies favour large dipoles more than r²SCAN's do, so it probably exaggerates differences between layers. The slab's free faces can set its gap. The melt's height is fixed by an assumed volume for each oxide, which the added thickness mostly repeats.", "note": "This is one small glass. Its step scatters from glass to glass by 0.6 to 1.2 V, depending on the layer, so only the mean of many is a prediction. A state's shares are as the DFT code divides it among the atoms, and another division would give other shares.", "zero_of_the_shifts": "The blank only adds HfO₂ to HfO₂, which should shift nothing, yet its vacuum step lies 0.26 ± 0.05 V from that of the stack with no layer, for an unknown cause. So the zero of these shifts is unsure by about that much, and those from the blank were mostly more negative than the measured ones.", "threshold_shift_of_all_cells_V": {"mean": -0.437, "standard_error": 0.076, "cells": 127, "mean_from_the_stack_with_no_layer": -0.168}, "r2SCAN": {"vacuum_step_hafnia_less_silica_eV": -1.587, "slab_gap_eV": 3.954, "highest_filled_state_shares": {"Si": 0.01, "O": 0.94, "Hf": 0.01, "Ac": 0.04, "Mg": 0.0}, "lowest_empty_state_shares": {"Si": 0.0, "O": 0.49, "Hf": 0.49, "Ac": 0.02, "Mg": 0.0}, "threshold_shift_V": -0.107, "largest_force_left_eV_per_angstrom": 0.1, "dopants": {"Ac": {"effective_coordination_number": 5.54, "oxygen_bond_angstrom": 2.521, "share_of_its_oxygens_on_Si": 0.46, "share_of_its_oxygens_on_Hf": 0.54}, "Mg": {"effective_coordination_number": 3.99, "oxygen_bond_angstrom": 2.013, "share_of_its_oxygens_on_Si": 0.62, "share_of_its_oxygens_on_Hf": 0.38}}, "Si_O_Si_bridges": 42, "oxygens_on_one_Si": 13, "O_O_bonds": 0}, "structure_from_the_learned_potentials": {"cell_angstrom": [10.5, 10.5, 30.0], "elements": "Si O O O O O Si O O O O O Si Si O Si O O O Si O O O Si O Si Si Si O O Si Si O Si Si Si O O O Si Si O Si O O Si O O O O O Si O Si O O O O Si O Si O Si O O O O O O O O O O O O O O O Hf Hf O O O O O Hf Hf Hf Hf O O O O O O O Hf O Hf Hf O Hf O Hf Hf O O O O O Hf O O O O O O Hf O O O Hf O O Hf Hf O Hf O O Hf O Hf Hf O Hf O O O O O O Hf Hf O O Ac O Ac O Mg O O Ac Ac O Ac Ac O O O O Mg", "tags": "1101111100111111100001001000011101100010000010000010101010100010111001111112221212212121112122112122222122211121121221121211111222122122111222111111111111111111111", "positions_angstrom": [[10.069, 1.034, 11.774], [2.989, 6.766, 12.862], [5.498, 1.942, 8.052], [5.344, 6.21, 13.822], [8.461, 1.236, 12.063], [3.782, 7.559, 10.2], [2.564, 6.716, 9.668], [9.176, 8.983, 16.964], [8.62, 5.064, 6.953], [3.021, 6.167, 8.259], [1.403, 4.623, 12.926], [6.663, 4.902, 11.723], [4.691, 8.841, 10.728], [5.574, 4.809, 12.931], [1.389, 8.955, 13.445], [10.369, 5.203, 13.108], [5.17, 8.184, 12.176], [2.45, 4.68, 6.05], [6.457, 4.384, 8.281], [3.416, 8.642, 6.514], [3.221, 0.674, 7.692], [8.191, 5.705, 9.571], [1.993, 8.897, 7.309], [6.089, 3.212, 7.23], [0.41, 7.534, 15.579], [8.752, 9.887, 7.575], [2.376, 6.126, 6.744], [6.188, 8.374, 8.064], [5.011, 3.895, 6.227], [3.736, 1.723, 10.174], [2.691, 5.293, 12.218], [3.932, 0.667, 11.393], [9.232, 0.253, 6.275], [8.042, 5.685, 11.2], [0.16, 8.351, 16.964], [0.744, 7.982, 7.836], [3.233, 3.182, 8.045], [9.786, 8.64, 7.747], [1.191, 7.659, 9.446], [7.53, 5.58, 8.068], [8.826, 3.444, 6.854], [0.48, 1.343, 7.892], [0.002, 1.269, 6.333], [3.533, 9.895, 5.483], [2.211, 5.533, 10.69], [3.462, 3.5, 6.446], [7.404, 2.807, 6.382], [4.726, 8.61, 7.447], [8.807, 0.345, 8.894], [3.287, 2.171, 5.539], [6.071, 3.847, 14.095], [3.953, 1.818, 8.594], [10.24, 9.97, 11.376], [2.821, 0.724, 6.086], [4.079, 4.467, 12.338], [9.991, 2.781, 5.926], [1.346, 9.502, 17.065], [9.069, 2.975, 8.396], [4.366, 7.458, 13.383], [6.768, 6.92, 7.646], [9.789, 1.638, 8.953], [0.836, 6.633, 6.906], [0.134, 8.136, 14.066], [7.237, 9.408, 7.401], [3.155, 9.732, 10.97], [10.398, 1.9, 10.414], [0.317, 1.556, 13.103], [3.229, 7.18, 5.832], [1.272, 0.677, 5.572], [8.047, 7.151, 11.759], [10.473, 6.819, 13.114], [5.998, 8.593, 9.669], [5.914, 9.083, 19.734], [8.928, 5.543, 20.805], [6.803, 3.805, 19.896], [10.083, 5.496, 24.468], [2.026, 5.502, 24.507], [7.594, 3.754, 22.699], [3.905, 1.852, 17.43], [0.878, 0.246, 24.088], [9.324, 4.043, 18.603], [10.12, 3.746, 22.51], [2.027, 8.995, 24.507], [8.492, 7.279, 18.925], [4.828, 5.508, 24.449], [9.738, 0.118, 20.419], [3.458, 9.0, 22.972], [10.306, 3.914, 20.356], [2.457, 5.254, 19.026], [5.404, 2.803, 16.618], [4.829, 2.007, 24.45], [5.452, 1.639, 19.134], [10.12, 7.248, 22.511], [4.869, 7.252, 22.49], [0.749, 9.319, 20.112], [3.745, 1.982, 20.932], [8.711, 5.504, 22.995], [3.295, 7.274, 18.897], [8.71, 2.004, 22.994], [0.878, 7.248, 24.089], [7.596, 7.256, 22.699], [6.119, 0.256, 24.082], [4.828, 9.005, 24.446], [2.226, 8.992, 18.845], [0.88, 3.747, 24.089], [2.34, 0.248, 22.689], [4.868, 3.751, 22.494], [0.55, 7.502, 18.321], [2.248, 5.31, 17.087], [3.982, 3.892, 18.59], [6.12, 3.755, 24.082], [8.418, 0.125, 18.997], [6.894, 10.473, 16.94], [7.268, 5.505, 24.512], [9.384, 2.08, 20.777], [2.342, 3.751, 22.692], [10.083, 9.004, 24.466], [5.559, 9.572, 15.647], [5.886, 6.284, 19.079], [2.03, 1.997, 24.507], [0.93, 5.783, 20.339], [6.12, 7.255, 24.079], [8.845, 8.92, 20.954], [3.861, 5.418, 20.765], [4.779, 7.338, 20.302], [7.686, 5.385, 18.981], [4.099, 0.352, 16.088], [3.459, 2.0, 22.975], [7.27, 2.007, 24.517], [7.592, 0.257, 22.7], [4.919, 3.547, 20.33], [7.268, 9.007, 24.513], [3.458, 5.503, 22.974], [4.66, 0.219, 20.314], [2.34, 7.251, 22.688], [8.71, 9.006, 22.993], [3.525, 9.008, 20.803], [1.355, 3.519, 19.192], [7.312, 4.811, 17.117], [4.867, 0.254, 22.494], [10.088, 1.997, 24.463], [10.118, 0.244, 22.508], [10.048, 7.311, 20.265], [7.392, 8.921, 18.213], [9.849, 4.501, 14.463], [9.007, 1.722, 15.839], [7.696, 9.39, 12.114], [6.856, 10.175, 14.297], [0.476, 3.876, 16.614], [9.275, 4.798, 11.935], [1.355, 8.97, 11.44], [3.507, 1.158, 12.822], [6.17, 8.034, 16.823], [7.513, 2.182, 17.852], [5.177, 5.198, 16.436], [2.238, 2.303, 16.406], [8.205, 2.73, 13.878], [2.044, 0.559, 14.56], [3.314, 0.183, 18.765], [4.182, 8.425, 14.621], [5.375, 10.421, 11.142], [9.356, 9.113, 14.118], [8.524, 10.248, 15.54]]}, "structure_after_r2SCAN": {"cell_angstrom": [10.5, 10.5, 30.0], "elements": "Si O O O O O Si O O O O O Si Si O Si O O O Si O O O Si O Si Si Si O O Si Si O Si Si Si O O O Si Si O Si O O Si O O O O O Si O Si O O O O Si O Si O Si O O O O O O O O O O O O O O O Hf Hf O O O O O Hf Hf Hf Hf O O O O O O O Hf O Hf Hf O Hf O Hf Hf O O O O O Hf O O O O O O Hf O O O Hf O O Hf Hf O Hf O O Hf O Hf Hf O Hf O O O O O O Hf Hf O O Ac O Ac O Mg O O Ac Ac O Ac Ac O O O O Mg", "tags": "1101111100111111100001001000011101100010000010000010101010100010111001111112221212212121112122112122222122211121121221121211111222122122111222111111111111111111111", "positions_angstrom": [[10.112, 1.056, 11.748], [3.034, 6.786, 12.869], [5.498, 1.942, 8.052], [5.41, 6.234, 13.758], [8.505, 1.27, 12.008], [3.765, 7.61, 10.192], [2.568, 6.736, 9.662], [9.243, 9.015, 16.93], [8.62, 5.064, 6.953], [3.021, 6.167, 8.259], [1.444, 4.658, 12.937], [6.726, 4.861, 11.709], [4.71, 8.876, 10.714], [5.606, 4.816, 12.894], [1.455, 8.983, 13.428], [10.404, 5.244, 13.083], [5.185, 8.228, 12.159], [2.45, 4.68, 6.05], [6.457, 4.384, 8.281], [3.416, 8.642, 6.514], [3.221, 0.674, 7.692], [8.214, 5.702, 9.55], [1.993, 8.897, 7.309], [6.089, 3.212, 7.23], [0.477, 7.564, 15.554], [8.752, 9.887, 7.575], [2.376, 6.126, 6.744], [6.188, 8.374, 8.064], [5.011, 3.895, 6.227], [3.758, 1.752, 10.171], [2.722, 5.322, 12.209], [4.001, 0.703, 11.387], [9.232, 0.253, 6.275], [8.085, 5.683, 11.182], [0.232, 8.402, 16.925], [0.744, 7.982, 7.836], [3.233, 3.182, 8.045], [9.786, 8.64, 7.747], [1.186, 7.658, 9.431], [7.53, 5.58, 8.068], [8.826, 3.444, 6.854], [0.48, 1.343, 7.892], [0.002, 1.269, 6.333], [3.533, 9.895, 5.483], [2.222, 5.561, 10.69], [3.462, 3.5, 6.446], [7.404, 2.807, 6.382], [4.726, 8.61, 7.447], [8.807, 0.345, 8.894], [3.287, 2.171, 5.539], [6.057, 3.862, 14.08], [3.953, 1.818, 8.594], [10.282, 9.994, 11.335], [2.821, 0.724, 6.086], [4.115, 4.496, 12.285], [9.991, 2.781, 5.926], [1.409, 9.564, 17.016], [9.069, 2.975, 8.396], [4.416, 7.484, 13.37], [6.768, 6.92, 7.646], [9.789, 1.638, 8.953], [0.836, 6.633, 6.906], [0.194, 8.168, 14.038], [7.237, 9.408, 7.401], [3.195, 9.785, 10.964], [10.439, 1.922, 10.386], [0.372, 1.572, 13.065], [3.229, 7.18, 5.832], [1.272, 0.677, 5.572], [8.056, 7.143, 11.745], [10.527, 6.857, 13.078], [6.006, 8.575, 9.66], [5.976, 9.157, 19.703], [9.018, 5.612, 20.808], [6.888, 3.87, 19.916], [10.196, 5.567, 24.456], [2.139, 5.573, 24.495], [7.707, 3.825, 22.687], [3.976, 1.906, 17.401], [0.991, 0.317, 24.076], [9.416, 4.103, 18.602], [10.234, 3.816, 22.499], [2.14, 9.066, 24.495], [8.584, 7.329, 18.911], [4.941, 5.579, 24.437], [9.826, 0.178, 20.388], [3.572, 9.071, 22.961], [10.395, 3.981, 20.332], [2.541, 5.306, 18.986], [5.476, 2.842, 16.601], [4.942, 2.078, 24.439], [5.522, 1.714, 19.137], [10.233, 7.319, 22.499], [4.982, 7.323, 22.479], [0.848, 9.398, 20.083], [3.827, 2.047, 20.932], [8.824, 5.574, 22.983], [3.378, 7.348, 18.871], [8.824, 2.074, 22.983], [0.992, 7.319, 24.078], [7.709, 7.326, 22.688], [6.232, 0.327, 24.071], [4.941, 9.076, 24.435], [2.297, 9.057, 18.792], [0.993, 3.818, 24.078], [2.453, 0.319, 22.677], [4.981, 3.822, 22.482], [0.626, 7.574, 18.296], [2.311, 5.365, 17.073], [4.076, 3.972, 18.572], [6.234, 3.826, 24.07], [8.524, 0.146, 18.977], [6.966, 10.501, 16.935], [7.381, 5.576, 24.5], [9.466, 2.14, 20.774], [2.456, 3.822, 22.68], [10.196, 9.075, 24.455], [5.637, 9.62, 15.627], [5.997, 6.372, 19.121], [2.143, 2.068, 24.495], [1.008, 5.852, 20.306], [6.234, 7.326, 24.068], [8.95, 8.985, 20.954], [3.941, 5.49, 20.767], [4.845, 7.412, 20.279], [7.765, 5.436, 18.972], [4.179, 0.376, 16.111], [3.573, 2.071, 22.963], [7.384, 2.078, 24.505], [7.705, 0.328, 22.689], [5.003, 3.607, 20.298], [7.381, 9.078, 24.501], [3.572, 5.574, 22.963], [4.728, 0.282, 20.28], [2.453, 7.322, 22.676], [8.823, 9.077, 22.982], [3.6, 9.08, 20.807], [1.446, 3.57, 19.191], [7.388, 4.86, 17.133], [4.98, 0.324, 22.482], [10.201, 2.068, 24.452], [10.232, 0.315, 22.496], [10.133, 7.374, 20.228], [7.458, 8.949, 18.171], [9.849, 4.566, 14.432], [9.086, 1.784, 15.836], [7.743, 9.413, 12.077], [6.921, 10.233, 14.285], [0.498, 3.905, 16.564], [9.351, 4.824, 11.881], [1.404, 9.022, 11.441], [3.65, 1.189, 12.832], [6.242, 8.056, 16.796], [7.598, 2.232, 17.843], [5.258, 5.252, 16.346], [2.325, 2.356, 16.401], [8.22, 2.756, 13.823], [2.127, 0.602, 14.557], [3.371, 0.251, 18.756], [4.267, 8.434, 14.628], [5.426, 10.448, 11.08], [9.418, 9.142, 14.096], [8.599, 10.306, 15.508]]}, "run_times": ["melt and quench of 2 cells with the learned potential PET-MAD, 64 runs (163 atoms): 2,132 to 4,833 s each on 4 vCPUs (AMD EPYC, Intel Xeon).", "r²SCAN relaxation, 127 runs (163 atoms): 269 to 2,180 s each on 16 vCPUs (AMD EPYC, Intel Xeon).", "HSE06 single point, 4 runs (163 atoms): 701 to 1,604 s each on 16 vCPUs (AMD EPYC, Intel Xeon)."]}